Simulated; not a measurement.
{"material": "amorphous Fe₅₅Si₄₅", "nominal_atomic_percent": {"Fe": 55.0, "Si": 45.0}, "how_its_cells_were_made": "The learned potential PET-OMat-S 1.0 cooled 4 melts of about 100 atoms (starting temperature 1500 to 1600 K) at 17 to 18 K/ps, with its pressure corrected to DFT's, to 45% of their starting temperature, and then to 300 K in a few ps. VASP, in r²SCAN at one k-point, with collinear spin from a ferromagnetic start, then relaxed each glass's atoms and volume at 0 K. So fast a quench leaves more disorder than a real glass has, and the composition may really crystallise or unmix.", "cell": "Number 4 of 4. One cell's values scatter about the glass's.", "atoms_in_the_cell": {"Fe": 55, "Si": 45}, "structure": {"method": "A learned potential's quench, relaxed in r²SCAN by VASP.", "cubic_cell_side_angstrom": 10.519, "positions_angstrom": {"Fe": [[5.54, 8.98, 3.65], [4.17, 3.37, 2.81], [10.09, 4.87, 8.8], [5.48, 9.1, 7.77], [4.74, 6.77, 2.72], [0.22, 7.03, 10.04], [8.57, 0.67, 8.41], [10.18, 3.33, 4.53], [1.36, 5.1, 5.87], [9.06, 7.68, 3.88], [6.36, 0.6, 4.74], [0.42, 7.85, 5.72], [5.22, 2.78, 9.77], [5.4, 0.79, 0.62], [0.96, 1.28, 0.47], [2.72, 1.58, 2.43], [4.15, 9.18, 9.9], [3.67, 1.62, 4.65], [4.5, 7.67, 5.47], [0.76, 2.93, 7.3], [4.63, 4.8, 0.95], [6.8, 8.74, 5.8], [6.1, 4.76, 3.34], [1.47, 10.05, 2.54], [6.1, 5.67, 9.29], [7.16, 1.37, 2.43], [9.05, 2.64, 1.4], [2.37, 6.66, 4.09], [4.2, 5.03, 6.89], [3.05, 2.72, 8.5], [2.04, 5.41, 0.0], [8.68, 8.83, 10.18], [9.0, 9.74, 6.1], [8.97, 1.23, 4.14], [9.48, 9.93, 2.06], [7.27, 7.92, 1.97], [1.23, 1.41, 4.98], [4.12, 7.02, 8.31], [1.97, 10.29, 9.08], [10.39, 8.99, 8.46], [8.61, 5.37, 2.48], [2.27, 9.45, 5.03], [8.23, 5.17, 4.83], [2.0, 3.73, 3.87], [5.02, 2.26, 6.71], [7.86, 4.28, 10.15], [7.84, 5.27, 7.37], [2.71, 0.93, 6.88], [7.62, 2.72, 6.13], [3.09, 9.07, 7.41], [1.11, 3.55, 1.61], [2.0, 5.1, 8.15], [2.37, 7.76, 1.35], [6.39, 7.94, 9.85], [0.56, 6.05, 2.11]], "Si": [[4.55, 10.1, 5.75], [9.97, 4.85, 0.53], [7.28, 9.97, 1.15], [0.32, 1.64, 2.78], [2.22, 7.83, 9.4], [0.24, 6.7, 7.66], [3.24, 2.85, 0.49], [0.6, 9.26, 0.4], [6.8, 0.5, 6.95], [4.87, 0.6, 2.9], [10.44, 9.93, 4.3], [0.79, 8.04, 3.22], [7.84, 9.69, 3.75], [6.41, 3.34, 1.36], [4.28, 0.69, 8.71], [6.27, 3.69, 8.0], [4.24, 6.87, 0.16], [9.78, 4.5, 6.5], [8.67, 7.15, 6.15], [8.8, 3.04, 8.23], [2.8, 3.24, 6.13], [0.29, 1.19, 8.68], [9.42, 7.49, 1.45], [2.78, 5.34, 2.2], [6.14, 6.85, 7.18], [0.85, 10.03, 6.72], [6.79, 6.97, 4.07], [2.53, 6.95, 6.47], [3.34, 8.7, 3.23], [8.01, 3.27, 3.52], [1.05, 3.32, 9.7], [9.34, 0.62, 0.05], [7.44, 1.99, 10.06], [4.01, 4.72, 9.28], [10.46, 5.83, 4.3], [9.65, 1.51, 6.35], [5.74, 2.68, 4.4], [5.15, 8.82, 1.4], [6.17, 4.67, 5.75], [6.66, 5.92, 1.09], [2.93, 10.43, 0.79], [7.93, 8.88, 7.97], [8.41, 6.55, 9.24], [4.05, 5.21, 4.56], [6.56, 10.32, 9.39]]}}, "density": {"method": "The volume that VASP's r²SCAN gave after the learned potential's quench.", "known_error": "Against 31 measured amorphous metals it was 3% high on average, and its root-mean-square error in a change was 9%.", "g_per_cm3": 6.19}}